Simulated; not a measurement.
{"title": "SiCl₄(g) → SiCl₃* + Cl*, at the two atoms of one dimer (bare Ge and bare Ge) on otherwise H-covered Si(001)-2×1", "sort": "dissociative adsorption", "process": "epitaxy on Si from the vapour, or its doping, pretreatment or contamination", "equation": "SiCl₄(g) → SiCl₃* + Cl*", "surface": "H-covered Si(001)-2×1: rows of dimers, eight to a cell. Each dangling bond bears H, except at the reacting site. The site is the two atoms of one dimer (Ge and Ge), which are bare. What it costs to uncover a site isn't counted. In the equation, * marks a group on the surface.", "molecules": ["silicon tetrachloride"], "series": [{"series": "dissociative adsorption, as the reaction changes (crystal: Si; face: (001)-2×1; cover of the other sites: H; at the two atoms of one dimer (bare Ge and bare Ge))", "what_changes": "the reaction", "here": "SiCl₄(g) → SiCl₃* + Cl*"}, {"series": "dissociative adsorption, as the site's atoms change (reaction: SiCl₄(g) → SiCl₃* + Cl*; crystal: Si; face: (001)-2×1; cover of the other sites: H; site: the two atoms of one dimer)", "what_changes": "the site's atoms", "here": "at the two atoms of one dimer (bare Ge and bare Ge)"}, {"series": "dissociative adsorption, as the site changes (reaction: SiCl₄(g) → SiCl₃* + Cl*; crystal: Si; face: (001)-2×1; cover of the other sites: H; site's atoms: Ge and Ge)", "what_changes": "the site", "here": "at the two atoms of one dimer (bare Ge and bare Ge)"}], "method": {"slab": "The slab has 7 atomic layers, and was built at the bulk's r²SCAN+rVV10 lattice constants. Its lowest two layers are held, as is the underside's ending of H. The top's reconstruction and cover were chosen, and weren't tested against others. For this record DFT relaxed all but the 64 held atoms of the slab's 158 (Ge₂Si₁₁₀H₄₆), in a periodic cell of 15.37 by 15.37 Å at 90° (2.36 nm²) that is 27.5 Å high.", "dft": "Plane-wave PAW DFT in our DFT code, with a cutoff of 510 eV (around which the plane waves fade out), the single k-point (0.25, 0.25), Gaussian smearing of 0.02 eV and a dipole correction. Each gas is one molecule in a box, at the same cutoff. Structures were converged on r²SCAN+rVV10's own forces, to 0.03 eV/Å unless a doubt says otherwise, by our optimiser, in which a learned potential only chooses the next point. Each energy is then a single point with a search for lower electronic states, magnetic ones included. The values in HSE06-D3(BJ), rev-vdW-DF2 and RPBE are such single points on r²SCAN+rVV10's structures, and not those methods' own minima or saddles. RPBE has no dispersion term, so can put a state that dispersion binds, as it does a large adsorbed molecule, far too high.", "search": "Paths were searched with the potential PET-MAD (PET-MAD-S 1.6, learned from r²SCAN without spin), with D3(BJ) added. From 2 choices of reacting atoms it relaxed 98 poses with the bonds half made, tried to climb from 5 of them to saddles, and drove the bonds from 10 other starts, and found 8 paths, repeats included. 2 of the lowest paths were then tried in DFT. The record gives one that runs downhill from the gas if there is one, and otherwise the lowest, preferring those without side reactions. Each saddle has a negative curvature in DFT, and was followed down on both sides. A lower path, or another reaction altogether, may exist. Any barrier between the gas and the path's start wasn't searched for in DFT.", "clusters": "A value “on a cluster” is the slab's in HSE06-D3(BJ), plus the named method's less HSE06-D3(BJ)'s on H12Cl4Ge2Si8, which is cut from each structure around the reacting atoms, with H on its 12 cut bonds. A gas is its own cluster. Those runs are our DFT code's, all-electron and scalar-relativistic, with the functionals in x2c-TZVPPall with added diffuse functions, and with no counterpoise correction. Whatever the cluster leaves out, such as most of a molecule's binding by dispersion, stays the hybrid's. As a test of the cut, the change from r²SCAN+rVV10 to HSE06-D3(BJ) in the barrier differs by 0.00 eV between cluster and slab, or 1% of that value.", "zero_point_terms": "They are harmonic, from the vibrations of 11 atoms at and around the reacting bonds, with all the others held. Each is for r²SCAN+rVV10's own states, and needn't suit a method whose value is between others.", "warnings": "The optimiser's points go through the program's interface for dynamics, which can warn of a trajectory's energy whenever the search jumps to an unrelated structure. A real change of electronic state at a given structure shows against its single point, and is then listed as a doubt."}, "known_errors": ["This sort of step missed our check against measurements. Against 3 measured activation energies of hydrides' and HCl's sticking on Si(001) and Ge(001), with zero-point terms added and the lowest of our mechanisms for each, r²SCAN+rVV10 was off by 0.33 eV on average (98% of their mean size), and too low in each. On the same structures the error was 0.26 eV (77%) in HSE06-D3(BJ), 0.21 eV (62%) in rev-vdW-DF2, 0.19 eV (57%) in RPBE. An apparent activation energy of sticking is only a rough measure of the saddle's energy from the gas.", "In 94 random steps of this kind, a second search with two to four times the tries found a path more than 0.1 eV lower, or one with no barrier, in 6, where barriers averaged 1.0 eV. Six slower ones hadn't ended, and neither search can find a mechanism that wasn't among its routes.", "On our structures, mostly of non-metals, VASP's single points repeated 133 of r²SCAN+rVV10's barriers to 0.008 eV on average (1% of their mean size), and 159 reaction energies to 0.012 eV (1%). A finer k-mesh moved such values by under 0.01 eV on average (under 1%), and by 0.17 eV at most.", "Energies are electronic ones, extrapolated to no smearing, with no zero-point, thermal or entropy terms and no spin–orbit coupling. They hold for this slab and coverage, and the slab's size wasn't varied for this case."], "reacting_bonds": {"site_and_mechanism": "SiCl₃ goes to a surface Ge atom and Cl to the other", "bonds_to_form": ["Si159–Ge11", "Cl160–Ge12"], "bonds_to_break": ["Si159–Cl160"]}, "outcome": "One saddle was found on the path.", "values": [{"quantity": "barrier", "definition": "The energy of the saddle less that of the adsorbed complex. The path itself starts 0.14 eV above the latter, and no barrier between those two was calculated.", "eV": {"r²SCAN+rVV10": 0.53, "HSE06-D3(BJ)": 0.52, "rev-vdW-DF2": 0.52, "RPBE": 0.64, "ωB97M-V on a cluster": 0.62}, "agreement": "The slab's 3 methods with dispersion span 0.01 eV, or 2% of r²SCAN+rVV10's value.", "zero_point_term_to_add_eV": {"r²SCAN+rVV10": -0.01}}, {"quantity": "saddle's energy from the gas", "definition": "The energy of the saddle less that of the reactants apart. It's negative where the saddle lies below the gas's level.", "eV": {"r²SCAN+rVV10": 0.11, "HSE06-D3(BJ)": -0.07, "rev-vdW-DF2": 0.11, "RPBE": 0.92, "ωB97M-V on a cluster": 0.05}, "agreement": "The slab's 3 methods with dispersion disagree on the sign, and span 0.18 eV, or 164% of r²SCAN+rVV10's value. RPBE, without dispersion, has the same sign as r²SCAN+rVV10.", "zero_point_term_to_add_eV": {"r²SCAN+rVV10": 0.0}}, {"quantity": "reverse barrier", "definition": "The energy of the saddle less that of the path's end.", "eV": {"r²SCAN+rVV10": 1.94, "HSE06-D3(BJ)": 2.01, "rev-vdW-DF2": 1.72, "RPBE": 1.72, "ωB97M-V on a cluster": 2.04}, "agreement": "The slab's 3 methods with dispersion span 0.29 eV, or 15% of r²SCAN+rVV10's value.", "zero_point_term_to_add_eV": {"r²SCAN+rVV10": -0.02}}, {"quantity": "largest rise", "definition": "Each method's own largest rise from one state to a later one, between the reactants and the products, among the states that it calculated. In r²SCAN+rVV10 it's from the adsorbed complex to the saddle.", "eV": {"r²SCAN+rVV10": 0.53, "HSE06-D3(BJ)": 0.52, "rev-vdW-DF2": 0.52, "RPBE": 0.92, "ωB97M-V on a cluster": 0.62}, "agreement": "The slab's 3 methods with dispersion span 0.01 eV, or 2% of r²SCAN+rVV10's value.", "zero_point_term_to_add_eV": {"r²SCAN+rVV10": -0.01}}, {"quantity": "adsorption energy", "definition": "The energy of the adsorbed complex less that of the reactants apart. It's negative where the gas binds, before it reacts. Only places near the reacting sites were searched.", "eV": {"r²SCAN+rVV10": -0.42, "HSE06-D3(BJ)": -0.59, "rev-vdW-DF2": -0.42, "RPBE": 0.28, "ωB97M-V on a cluster": -0.56}, "agreement": "The slab's 3 methods with dispersion agree on the sign, and span 0.17 eV, or 40% of r²SCAN+rVV10's value. RPBE, without dispersion, has the opposite sign to r²SCAN+rVV10.", "zero_point_term_to_add_eV": {"r²SCAN+rVV10": 0.01}}, {"quantity": "reaction energy", "definition": "The energy of the path's end less that of the reactants apart. It's negative where the step releases energy. The product is the minimum in which this path ends, and may not be the lowest.", "eV": {"r²SCAN+rVV10": -1.83, "HSE06-D3(BJ)": -2.08, "rev-vdW-DF2": -1.62, "RPBE": -0.8, "ωB97M-V on a cluster": -1.98}, "agreement": "The slab's 3 methods with dispersion agree on the sign, and span 0.46 eV, or 25% of r²SCAN+rVV10's value. RPBE, without dispersion, has the same sign as r²SCAN+rVV10.", "zero_point_term_to_add_eV": {"r²SCAN+rVV10": 0.02}}], "rate_constants": {"about": "log₁₀ of rates in s⁻¹ over one saddle at one site, by harmonic transition-state theory. Each takes its method's energies, and r²SCAN+rVV10's quantum vibrations of the atoms that the zero-point terms cover, with those under 50 cm⁻¹ raised to that. The spread is that of the methods with dispersion. It isn't the whole error, since tunnelling, other paths, anharmonic motion and the other atoms' entropy are left out. None is given where a barrier is too low for the theory, or from a molecule that the method binds by under 3kT. They haven't been checked against measurements, and aren't rates of growth or etching.", "tables": [{"of": "From the gas over the saddle. It's for a free site and an ideal gas at 1 Torr, and holds while adsorbed molecules mostly desorb again. None is given where they would mostly fill the site.", "rates": [{"celsius": 400, "log10_per_second": {"r²SCAN+rVV10": 0.1, "HSE06-D3(BJ)": 1.4, "rev-vdW-DF2": 0.1, "RPBE": -6.0, "ωB97M-V on a cluster": 0.5}, "spread_in_decades": 1.3}, {"celsius": 600, "log10_per_second": {"r²SCAN+rVV10": 0.5, "HSE06-D3(BJ)": 1.5, "rev-vdW-DF2": 0.5, "RPBE": -4.2, "ωB97M-V on a cluster": 0.8}, "spread_in_decades": 1.0}, {"celsius": 800, "log10_per_second": {"r²SCAN+rVV10": 0.8, "HSE06-D3(BJ)": 1.6, "rev-vdW-DF2": 0.8, "RPBE": -3.1, "ωB97M-V on a cluster": 1.0}, "spread_in_decades": 0.8}, {"celsius": 1000, "log10_per_second": {"r²SCAN+rVV10": 1.0, "HSE06-D3(BJ)": 1.7, "rev-vdW-DF2": 1.0, "RPBE": -2.2, "ωB97M-V on a cluster": 1.2}, "spread_in_decades": 0.7}]}, {"of": "From the adsorbed complex over the saddle. The molecule can desorb instead, so this doesn't rank gases by how readily they react.", "rates": [{"celsius": 400, "log10_per_second": {"r²SCAN+rVV10": 8.0, "HSE06-D3(BJ)": 8.1, "rev-vdW-DF2": 8.1, "RPBE": null, "ωB97M-V on a cluster": 7.4}, "spread_in_decades": 0.7}, {"celsius": 600, "log10_per_second": {"r²SCAN+rVV10": 8.9, "HSE06-D3(BJ)": 9.0, "rev-vdW-DF2": 9.0, "RPBE": null, "ωB97M-V on a cluster": 8.4}, "spread_in_decades": 0.6}, {"celsius": 800, "log10_per_second": {"r²SCAN+rVV10": 9.5, "HSE06-D3(BJ)": 9.5, "rev-vdW-DF2": 9.5, "RPBE": null, "ωB97M-V on a cluster": 9.1}, "spread_in_decades": 0.4}, {"celsius": 1000, "log10_per_second": {"r²SCAN+rVV10": 9.9, "HSE06-D3(BJ)": 9.9, "rev-vdW-DF2": 9.9, "RPBE": null, "ωB97M-V on a cluster": 9.5}, "spread_in_decades": 0.4}]}, {"of": "Backwards from the path's end over the saddle.", "rates": [{"celsius": 400, "log10_per_second": {"r²SCAN+rVV10": -2.0, "HSE06-D3(BJ)": -2.5, "rev-vdW-DF2": -0.3, "RPBE": -0.3, "ωB97M-V on a cluster": -2.7}, "spread_in_decades": 2.4}, {"celsius": 600, "log10_per_second": {"r²SCAN+rVV10": 1.3, "HSE06-D3(BJ)": 1.0, "rev-vdW-DF2": 2.6, "RPBE": 2.6, "ωB97M-V on a cluster": 0.8}, "spread_in_decades": 1.8}, {"celsius": 800, "log10_per_second": {"r²SCAN+rVV10": 3.4, "HSE06-D3(BJ)": 3.1, "rev-vdW-DF2": 4.5, "RPBE": 4.5, "ωB97M-V on a cluster": 3.0}, "spread_in_decades": 1.5}, {"celsius": 1000, "log10_per_second": {"r²SCAN+rVV10": 4.9, "HSE06-D3(BJ)": 4.6, "rev-vdW-DF2": 5.7, "RPBE": 5.7, "ωB97M-V on a cluster": 4.5}, "spread_in_decades": 1.2}]}]}, "notes": ["Where two minima follow each other on the path, the saddle between them wasn't located. They can differ in conformation or in bonding."], "states": {"about": "All of these are r²SCAN+rVV10's, unless a key names another method. An atom's number is its place in the cell, and a bonded neighbour is any atom within about 1.3 times the sum of the covalent radii, which at a saddle can be a mere contact. Energies count from the surface before the step, with any arriving gas far away. An imaginary wavenumber is from DFT's curvature along a direction that the optimiser's model gave, so its size is a lower limit. Bader's charges are left out where their basins were doubtful, and on a slab with covalent bonds between like atoms, where their signs can mislead. Löwdin's are on another scale, and are too positive by the electrons that their orbitals miss, as their mean shows. A slab's gap and edges are those of the whole thin slab at its k-points, surface states and underside included, so they aren't the material's own. Those points omit Γ, so they can overstate even the slab's gap, and serve only to compare states. Where a molecule has no bound empty level, its LUMO is a state of its box. The dipole is the whole cell's, and is positive where its positive end is on top.", "in_order": [{"state": "the surface before the step", "is": "a minimum", "bonded_neighbours_Å": {"Ge11": "Si23 2.38, Si27 2.38, Ge12 2.48", "Ge12": "Si24 2.47, Si28 2.47, Ge11 2.48"}, "loewdin_charges_e": {"Ge11": 0.19, "Ge12": -0.16, "mean of all atoms": 0.04}, "gap_eV": {"r²SCAN+rVV10": 1.22, "HSE06-D3(BJ)": 1.64}, "band_edges_from_the_vacuum_eV": {"r²SCAN+rVV10": {"highest_filled": -5.28, "lowest_empty": -4.06}, "HSE06-D3(BJ)": {"highest_filled": -5.48, "lowest_empty": -3.83}}, "dipole_e_Å": 0.16}, {"state": "the arriving gas", "is": "a molecule of SiCl₄", "lengths_Å": {"Si159–Cl160": 2.02}, "bonded_neighbours_Å": {"Si159": "Cl160 2.02, Cl161 2.02, Cl162 2.02, Cl163 2.02", "Cl160": "Si159 2.02"}, "loewdin_charges_e": {"Si159": 1.19, "Cl160": -0.2, "mean of all atoms": 0.08}, "homo_lumo_gap_eV": {"r²SCAN+rVV10": 7.08, "HSE06-D3(BJ)": 7.89}}, {"state": "the adsorbed complex", "is": "a minimum off the path, the lowest that was found with the gas whole, which may lie at another site", "energy_eV": -0.42, "lengths_Å": {"Si159–Cl160": 2.02, "Cl161–Ge11": 3.22, "Cl162–H150": 2.91}, "bonded_neighbours_Å": {"Ge11": "Si27 2.39, Si23 2.39, Ge12 2.49", "H150": "Si6 1.49", "Si159": "Cl160 2.02, Cl163 2.02, Cl162 2.02, Cl161 2.04", "Cl160": "Si159 2.02", "Cl161": "Si159 2.04", "Cl162": "Si159 2.02"}, "loewdin_charges_e": {"Ge11": 0.18, "H150": -0.05, "Si159": 1.17, "Cl160": -0.18, "Cl161": -0.17, "Cl162": -0.18, "mean of all atoms": 0.04}, "gap_eV": {"r²SCAN+rVV10": 1.34, "HSE06-D3(BJ)": 1.76}, "dipole_e_Å": 0.32}, {"state": "the path's start", "is": "a minimum", "energy_eV": -0.27, "lengths_Å": {"Si159–Ge11": 4.08, "Cl160–Ge12": 4.7, "Si159–Cl160": 2.02}}, {"state": "the saddle", "is": "a saddle", "energy_eV": 0.11, "lengths_Å": {"Si159–Ge11": 2.74, "Cl160–Ge12": 3.6, "Si159–Cl160": 2.09}, "angles_deg": {"Cl160–Si159–Ge11": 84, "Si159–Cl160–Ge12": 95}, "imaginary_wavenumber_per_cm": 39, "bonded_neighbours_Å": {"Ge11": "Si27 2.43, Si23 2.43, Si159 2.74, Ge12 2.48", "Ge12": "Si24 2.36, Si28 2.37, Ge11 2.48", "Si159": "Cl161 2.07, Cl163 2.09, Cl162 2.09, Cl160 2.09, Ge11 2.74", "Cl160": "Si159 2.09"}, "loewdin_charges_e": {"Ge11": -0.12, "Ge12": 0.22, "Si159": 1.05, "Cl160": -0.23, "mean of all atoms": 0.04}, "gap_eV": {"r²SCAN+rVV10": 1.1, "HSE06-D3(BJ)": 1.56}, "dipole_e_Å": -0.54}, {"state": "intermediate 1", "is": "a minimum", "energy_eV": -1.83, "lengths_Å": {"Si159–Ge11": 2.36, "Cl160–Ge12": 2.19, "Si159–Cl160": 4.01}, "bonded_neighbours_Å": {"Ge11": "Si159 2.36, Si27 2.40, Si23 2.40, Ge12 2.51", "Ge12": "Cl160 2.19, Si24 2.38, Si28 2.39, Ge11 2.51", "Si159": "Cl161 2.04, Cl162 2.04, Cl163 2.05, Ge11 2.36", "Cl160": "Ge12 2.19"}, "loewdin_charges_e": {"Ge11": -0.12, "Ge12": 0.28, "Si159": 0.95, "Cl160": -0.27, "mean of all atoms": 0.04}, "gap_eV": {"r²SCAN+rVV10": 1.98, "HSE06-D3(BJ)": 2.44}, "dipole_e_Å": -0.18}, {"state": "the path's end", "is": "a minimum", "energy_eV": -1.83, "lengths_Å": {"Si159–Ge11": 2.36, "Cl160–Ge12": 2.19, "Si159–Cl160": 3.95}, "bonded_neighbours_Å": {"Ge11": "Si159 2.36, Si23 2.40, Si27 2.40, Ge12 2.51", "Ge12": "Cl160 2.19, Si24 2.38, Si28 2.38, Ge11 2.51", "Si159": "Cl162 2.04, Cl161 2.04, Cl163 2.05, Ge11 2.36", "Cl160": "Ge12 2.19"}, "loewdin_charges_e": {"Ge11": -0.12, "Ge12": 0.27, "Si159": 0.95, "Cl160": -0.27, "mean of all atoms": 0.04}, "gap_eV": {"r²SCAN+rVV10": 1.98, "HSE06-D3(BJ)": 2.44}, "dipole_e_Å": -0.18}]}, "structures": {"about": "Positions in Å of the reacting groups and the atoms that hold them, with the vacuum along +z. The slab is periodic in its plane, so two bonded atoms may be printed a cell apart. The minima and saddles are r²SCAN+rVV10's.", "the path's start": "Ge11 8.11 7.68 15.37; Ge12 10.47 7.69 14.65; Si23 7.79 5.81 13.80; Si24 11.44 5.70 13.75; Si27 7.79 9.56 13.82; Si28 11.44 9.67 13.76; Si159 7.06 8.95 19.09; Cl160 8.93 9.60 18.65; Cl161 6.99 6.94 19.08; Cl162 6.56 9.62 20.94; Cl163 5.74 9.70 17.75", "the saddle": "Ge11 8.18 7.70 15.26; Ge12 10.58 7.68 14.63; Si23 7.75 5.78 13.82; Si24 11.46 5.68 13.75; Si27 7.78 9.60 13.80; Si28 11.46 9.69 13.74; Si159 7.84 8.17 17.94; Cl160 9.62 9.25 17.73; Cl161 7.99 6.11 18.11; Cl162 7.54 8.59 19.96; Cl163 6.07 9.04 17.26", "the path's end": "Ge11 8.40 7.69 15.04; Ge12 10.90 7.69 14.92; Si23 7.79 5.73 13.79; Si24 11.44 5.69 13.73; Si27 7.79 9.65 13.79; Si28 11.44 9.68 13.73; Si159 7.97 7.69 17.37; Cl160 11.88 7.69 16.88; Cl161 8.80 6.03 18.23; Cl162 8.80 9.34 18.23; Cl163 5.97 7.68 17.82"}, "run_times": ["relaxations with the learned potential PET-MAD and D3(BJ) (158 atoms): 49 s on 8 vCPUs (AMD EPYC).", "search for the step's paths with the learned potential PET-MAD and D3(BJ) (163 atoms): 1,871 s on 16 vCPUs (Intel Xeon).", "r²SCAN+rVV10 relaxation in our DFT code, with the learned potential PET-MAD choosing the steps, 4 runs (158 to 163 atoms): 65 to 272 s each on 16 vCPUs (AMD EPYC).", "r²SCAN+rVV10 single point in our DFT code, with a search for lower electronic states, 8 runs (158 to 163 atoms): 97 to 198 s each on 16 vCPUs (AMD EPYC).", "r²SCAN+rVV10 relaxation of a molecule in our DFT code, with the learned potential PET-MAD choosing the steps (5 atoms): 13 s on 8 vCPUs (AMD EPYC).", "r²SCAN+rVV10 single point of a molecule in our DFT code, with a search for lower electronic states (5 atoms): 20 s on 8 vCPUs (AMD EPYC).", "r²SCAN+rVV10 search for saddles and their ends in our DFT code, with the learned potential PET-MAD choosing the steps (163 atoms): 2,098 s on 16 vCPUs (AMD EPYC).", "rev-vdW-DF2 single point of a molecule in our DFT code, with a search for lower electronic states (5 atoms): 12 s on 8 vCPUs (AMD EPYC).", "RPBE single point of a molecule in our DFT code, with a search for lower electronic states (5 atoms): 16 s on 8 vCPUs (Intel Xeon).", "HSE06-D3(BJ) single point of a molecule in our DFT code, with a search for lower electronic states (5 atoms): 14 s on 8 vCPUs (AMD EPYC).", "rev-vdW-DF2 single point in our DFT code, with a search for lower electronic states (158 atoms): 64 s on 16 vCPUs (AMD EPYC).", "RPBE single point in our DFT code, with a search for lower electronic states (158 atoms): 59 s on 16 vCPUs (AMD EPYC).", "HSE06-D3(BJ) single point in our DFT code, with a search for lower electronic states (158 atoms): 24 s on one H200.", "rev-vdW-DF2 single points on 4 structures in our DFT code, with a search for lower electronic states (163 atoms): 370 s on 16 vCPUs (AMD EPYC).", "RPBE single points on 4 structures in our DFT code, with a search for lower electronic states (163 atoms): 280 s on 16 vCPUs (AMD EPYC).", "HSE06-D3(BJ) single points on 4 structures in our DFT code, with a search for lower electronic states (163 atoms): 88 s on one H200.", "r²SCAN+rVV10 force constants by finite differences in our DFT code, 5 runs (158 to 163 atoms): 391 to 1,348 s each on 16 vCPUs (AMD EPYC, Intel Xeon).", "r²SCAN+rVV10 force constants by finite differences in our DFT code (5 atoms): 76 s on 8 vCPUs (AMD EPYC).", "single points of a molecule or a capped cluster in HSE06-D3(BJ), ωB97M-V, r²SCAN+rVV10, in a triple-zeta basis, in our DFT code, 6 runs (5 to 26 atoms): 7 to 64 s each on 8 vCPUs (AMD EPYC)."]}